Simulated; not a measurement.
{"formula": "HgBeSe2", "space_group": "Pna2_1", "property": "band gap", "method": {"name": "HSE06, without phonons or spin–orbit coupling, but for the values that name the coupling", "program": "dft", "known_error": "In our tests on 150 semiconductors to which it gave 1 to 4 eV, HSE06 missed the measured gap by 0.3 eV on average, and was up to about 1 eV too narrow in ionic ones."}, "notes": ["The change that spin–orbit coupling makes to the gap is from HSE06 made self-consistent with it.", "In our tests on 16 gaps under 4 eV, HSE06 with the coupling was 0.2 eV narrower than measured on average, and it can be 1 eV narrower in an ionic crystal."], "structure": {"cell": {"a": 6.795, "b": 8.028, "c": 6.568}, "sites": [["Hg", "4a", 0.0884, 0.1249, 0], ["Be", "4a", 0.0717, 0.6255, 0.0068], ["Se", "4a", 0.0532, 0.5962, 0.6654], ["Se", "4a", 0.1098, 0.1527, 0.598]], "relaxed_in": "r²SCAN", "starting_structure": "a calculated one from the Alexandria database"}, "values": {"band_gap_eV": 1.92, "gap_type": "direct", "valence_top_at": "Γ", "conduction_bottom_at": "Γ", "least_direct_gap_eV": 1.92, "band_gap_with_spin_orbit_eV": 1.79, "least_direct_gap_with_spin_orbit_eV": 1.79}, "ground_state": {"method": "r²SCAN", "program": "dft", "energy_above_hull_meV_per_atom": 30, "band_gap_eV": 1.44, "band_gap_with_spin_orbit_eV": 1.34, "magnetic_order": "none"}, "run_times": {"this_property": ["HSE06 single point, 2 runs (16 atoms): 50 s (18 k-points) and 3.7 min (54 k-points) on 16 vCPUs (Intel Xeon).", "HSE06+SOC single point (16 atoms, 18 k-points): 14 min on 16 vCPUs (AMD EPYC).", "Together these used 4.8 vCPU-hours."]}}